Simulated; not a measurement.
{"title": "an adsorbed RuI taking I from the terrace, and leaving as RuI₂, on Ru(10-10) with 1 I on the cell's terrace", "sort": "a metal adatom's uptake of a ligand, and its desorption", "process": "chemical etching, by neutral molecules or atoms in a vacuum, with no ions, light or solvent", "equation": "*RuI + *I → RuI₂(g)", "notation": "A star marks an atom or group that is bound to the metal, and (g) one molecule in the gas. The adatom is written with every ligand that touches it, whether or not that also touches the terrace.", "surface": "Ru(10-10), with one Ru adatom as *RuI, and 1 further I on the terrace in each cell (1.1 per nm²). A learned potential relaxed 240 arrangements, and DFT 3 of the lowest that have just those ligands on the adatom, a further I near it and a whole terrace. The lowest that kept those ligands and the terrace in DFT is used, and another form may be lower.", "series": [{"series": "A metal's adatom takes a ligand from the terrace and desorbs (the element that it takes: I; the atoms of that element that it already has: 1; its other ligands, which are O atoms: 0; the atoms of that element on the cell's terrace: 1)", "what_changes": "the metal and its face", "here": "Ru on Ru(10-10)"}, {"series": "A metal's adatom takes a ligand from the terrace and desorbs (the metal and its face: Ru on Ru(10-10); the atoms of that element that it already has: 1; its other ligands, which are O atoms: 0; the atoms of that element on the cell's terrace: 1)", "what_changes": "the element that it takes", "here": "I"}, {"series": "A metal's adatom takes a ligand from the terrace and desorbs (the metal and its face: Ru on Ru(10-10); the element that it takes: I; its other ligands, which are O atoms: 0; the atoms of that element on the cell's terrace: 1)", "what_changes": "the atoms of that element that it already has", "here": 1}, {"series": "A metal's adatom takes a ligand from the terrace and desorbs (the metal and its face: Ru on Ru(10-10); the element that it takes: I; the atoms of that element that it already has: 1; its other ligands, which are O atoms: 0)", "what_changes": "the atoms of that element on the cell's terrace", "here": 1}], "method": {"slab": "The slab was cut from the bulk crystal, with 8 atomic layers. The lowest 4 are held at the bulk's places. For this record DFT relaxed all but the 32 held atoms of the slab's 67 (Ru₆₅I₂), in a periodic cell of 10.79 by 10.07 Å at 122° (0.92 nm²) that is 22.5 Å high.", "dft": "Plane-wave PAW DFT, with a cutoff of 510 eV (around which the plane waves fade out), a 3×3 mesh of k-points centred on Γ, Gaussian smearing of 0.2 eV and a dipole correction. Each gas is one molecule in a box, at the same cutoff. Structures were converged on r²SCAN+rVV10's own forces, to 0.03 eV/Å unless a doubt says otherwise, by our optimiser, in which a learned potential only chooses the next point. Each energy is then a single point with a search for lower electronic states, magnetic ones included.", "search": "Paths were searched with the potential PET-MAD (PET-MAD-S 1.6, learned from r²SCAN without spin), with D3(BJ) added. From 2 choices of reacting atoms it relaxed 96 poses with the bonds half made, tried to climb from 5 of them to saddles, and drove the bonds from 10 other starts, and found 11 paths, repeats included. The choices were of these sorts: with I pulled along the terrace; with I pulled off the terrace. 3 of the lowest paths were then tried in DFT. The record gives the lowest, preferring those without side reactions. Each saddle has a negative curvature in DFT, and was followed down on both sides. A lower path, or another reaction altogether, may exist. Beside those counts, a second search from 24 new starts, with another learned potential, offered DFT one further path. Lastly, a learned potential tried 250 hops, turns and uptakes, in search of a lower route, with any minima that the terrace's symmetry or an exchange of like atoms relates taken as one. That gave none.", "zero_point_terms": "They are harmonic, from the vibrations of 8 atoms at and around the reacting bonds, with all the others held.", "warnings": "The optimiser's points go through the program's interface for dynamics, which can warn of a trajectory's energy whenever the search jumps to an unrelated structure. A real change of electronic state at a given structure shows against its single point, and is then listed as a doubt."}, "known_errors": ["This sort of step hasn't been checked against measurements. In a related check of 14 measured bonds of H, O, Cl and I atoms to metals, r²SCAN+rVV10 overbound by a mean 12% (28% in the four with a halogen), where RPBE erred by 5%.", "In 25 such steps whose site and path were searched again, from other seeds and harder, the barrier moved by a mean 0.09 eV (16%). It fell by 0.1 to 0.2 eV in four, and rose by 0.1 to 0.5 eV in six. ", "Energies are electronic ones, extrapolated to no smearing, with no zero-point, thermal or entropy terms and no spin–orbit coupling. They hold for this slab and coverage, and the slab's size wasn't varied for this case.", "The adatom stands for one that a step edge, an ion or earlier etching has supplied, and the cost of making it isn't included. Real metals often etch through a thicker reacted layer, or as dimers and trimers, which weren't calculated."], "doubts": ["The leaving molecule has an open shell, for which semilocal DFT without spin–orbit coupling is less sure. That bears only on the energies to the gas.", "Some of these results are doubtful; see the notes after them."], "reacting_bonds": {"mechanism_searched": "The adatom binds one more I, which may also stay bound to the terrace. The path ends at the adsorbed RuI₂, if that has a minimum, and the desorption is then given only as an energy.", "bonds_to_form": ["Ru65–I67"], "bonds_free_to_break_or_stay": ["Ru59–I67"]}, "outcome": "4 saddles were found on the path. The step's largest rise is from the surface before the step to the products apart. At the path's end the new ligand is on 4 terrace atoms.", "values": [{"quantity": "barrier", "definition": "The energy of saddle 4 less that of the surface before the step. It's the path's largest rise from a minimum to a later saddle.", "eV": {"r²SCAN+rVV10": 0.22, "rev-vdW-DF2": 0.2, "RPBE": 0.31}, "agreement": "The slab's 2 methods with dispersion span 0.02 eV, or 9% of r²SCAN+rVV10's value.", "zero_point_term_to_add_eV": {"r²SCAN+rVV10": -0.01}}, {"quantity": "reverse barrier", "definition": "The energy of saddle 4 less that of the path's end. It's the largest such rise on the way back from the path's end, from a minimum that has the new bond, and before any clearly lower one that lacks it.", "eV": {"r²SCAN+rVV10": 0.03, "rev-vdW-DF2": 0.01, "RPBE": -0.01}, "agreement": "The slab's 2 methods with dispersion span 0.02 eV.", "zero_point_term_to_add_eV": {"r²SCAN+rVV10": 0.0}}, {"quantity": "largest rise", "definition": "Each method's own largest rise from one state to a later one, between the reactants and the products, among the states that it calculated. In r²SCAN+rVV10 it's from the surface before the step to the products apart.", "eV": {"r²SCAN+rVV10": 7.03, "rev-vdW-DF2": 7.31, "RPBE": 5.4}, "agreement": "The slab's 2 methods with dispersion span 0.28 eV, or 4% of r²SCAN+rVV10's value.", "zero_point_term_to_add_eV": {"r²SCAN+rVV10": -0.04}}, {"quantity": "reaction energy", "definition": "The energy of the products apart less that of the surface before the step. It's negative where the step releases energy. The surface after was relaxed from this path's end, and may not be in its lowest form.", "eV": {"r²SCAN+rVV10": 7.03, "rev-vdW-DF2": 7.31, "RPBE": 5.4}, "agreement": "The slab's 2 methods with dispersion agree on the sign, and span 0.28 eV, or 4% of r²SCAN+rVV10's value. RPBE, without dispersion, has the same sign as r²SCAN+rVV10.", "zero_point_term_to_add_eV": {"r²SCAN+rVV10": -0.04}}, {"quantity": "reaction energy before anything leaves", "definition": "The energy of the path's end less that of the surface before the step. The path's end may not be the adsorbed product's lowest form.", "eV": {"r²SCAN+rVV10": 0.19, "rev-vdW-DF2": 0.19, "RPBE": 0.32}, "zero_point_term_to_add_eV": {"r²SCAN+rVV10": 0.0}}, {"quantity": "desorption energy of what leaves", "definition": "The energy of the products apart less that of the path's end. It includes the surface's relaxation afterwards, and no barrier to it was searched for. The path's end may not be the adsorbed product's lowest form.", "eV": {"r²SCAN+rVV10": 6.84, "rev-vdW-DF2": 7.12, "RPBE": 5.09}, "agreement": "The slab's 2 methods with dispersion agree on the sign, and span 0.28 eV, or 4% of r²SCAN+rVV10's value. RPBE, without dispersion, has the same sign as r²SCAN+rVV10.", "zero_point_term_to_add_eV": {"r²SCAN+rVV10": -0.03}}, {"quantity": "reaction energy to the lowest adsorbed product found", "definition": "The energy of the lowest adsorbed product of a separate search, to which no path was calculated, less that of the surface before the step. In it the adatom is on 4 terrace atoms, and has I at 2.76 Å (on 2 terrace atoms) and I at 2.76 Å (on 2 terrace atoms).", "eV": {"r²SCAN+rVV10": -0.16, "rev-vdW-DF2": -0.11, "RPBE": -0.08}, "agreement": "The slab's 2 methods with dispersion agree on the sign, and span 0.05 eV, or 31% of r²SCAN+rVV10's value. RPBE, without dispersion, has the same sign as r²SCAN+rVV10."}, {"quantity": "desorption energy from the lowest adsorbed product found", "definition": "The energy of the products apart less that of this adsorbed product. No barrier to it was searched for.", "eV": {"r²SCAN+rVV10": 7.19, "rev-vdW-DF2": 7.43, "RPBE": 5.48}, "agreement": "The slab's 2 methods with dispersion agree on the sign, and span 0.24 eV, or 3% of r²SCAN+rVV10's value. RPBE, without dispersion, has the same sign as r²SCAN+rVV10."}], "rate_constants": {"about": "log₁₀ of rates in s⁻¹ over one saddle at one site, by harmonic transition-state theory. Each takes its method's energies, and r²SCAN+rVV10's quantum vibrations of the atoms that the zero-point terms cover, with those under 50 cm⁻¹ raised to that. The spread is that of the methods with dispersion. It isn't the whole error, since tunnelling, other paths, anharmonic motion and the other atoms' entropy are left out. None is given where a barrier is too low for the theory, or from a molecule that the method binds by under 3kT. They haven't been checked against measurements, and aren't rates of growth or etching.", "tables": [{"of": "From the surface before the step over saddle 4. The products lie above this saddle, so the whole step can be far slower.", "rates": [{"celsius": 25, "log10_per_second": {"r²SCAN+rVV10": 8.7, "rev-vdW-DF2": 9.1, "RPBE": 7.3}, "spread_in_decades": 0.4}, {"celsius": 250, "log10_per_second": {"r²SCAN+rVV10": 10.3, "rev-vdW-DF2": 10.6, "RPBE": 9.5}, "spread_in_decades": 0.3}, {"celsius": 600, "log10_per_second": {"r²SCAN+rVV10": 11.2, "rev-vdW-DF2": 11.3, "RPBE": 10.7}, "spread_in_decades": 0.1}]}, {"of": "Backwards from the path's end over saddle 4.", "rates": [{"celsius": 25, "log10_per_second": {"r²SCAN+rVV10": 11.7, "rev-vdW-DF2": null, "RPBE": null}}, {"celsius": 250, "log10_per_second": {"r²SCAN+rVV10": 12.0, "rev-vdW-DF2": null, "RPBE": null}}, {"celsius": 600, "log10_per_second": {"r²SCAN+rVV10": 12.1, "rev-vdW-DF2": null, "RPBE": null}}]}]}, "notes": ["In rev-vdW-DF2 the atoms' moments differ much from r²SCAN+rVV10's in the surface before the step, saddle 1, saddle 2, intermediate 2, saddle 3, saddle 4, the path's end and the surface after the step.", "In RPBE the atoms' moments differ much from r²SCAN+rVV10's in the surface before the step, saddle 1, saddle 2, intermediate 2, saddle 3, saddle 4, the path's end and the surface after the step."], "states": {"about": "All of these are r²SCAN+rVV10's, unless a key names another method. An atom's number is its place in the cell, and a bonded neighbour is any atom within about 1.3 times the sum of the covalent radii, which at a saddle can be a mere contact. Energies count from the surface before the step, with any arriving gas far away. An imaginary wavenumber is from DFT's curvature along a direction that the optimiser's model gave, so its size is a lower limit. Atoms' moments are Hirshfeld's. Where a molecule has no bound empty level, its LUMO is a state of its box. A d band's centre is taken from 10 eV below the Fermi level to 5 eV above. The dipole is the whole cell's, and is positive where its positive end is on top.", "in_order": [{"state": "the surface before the step", "is": "a minimum", "energy_eV": 0.0, "lengths_Å": {"Ru65–I67": 4.6, "Ru59–I67": 2.67}, "bonded_neighbours_Å": {"Ru59": "8 Ru at 2.61 to 2.72, I67 2.67", "Ru65": "Ru63 2.48, Ru49 2.49, Ru55 2.59, Ru62 2.62, I66 2.77", "I67": "Ru59 2.67, Ru57 2.68"}, "bader_charges_e": {"Ru59": 0.01, "Ru65": 0.1, "I67": -0.26}, "moments_muB": {"cell": 0.12, "Ru59": 0.39, "Ru65": 1.3, "I67": 0.0}, "work_function_eV": 4.53, "d_band_centres_from_the_fermi_level_eV": {"Ru59": -1.78, "Ru65": -1.53}, "cell's_moment_by_method_muB": {"r²SCAN+rVV10": 0.1, "rev-vdW-DF2": 0.0, "RPBE": 0.0}, "dipole_e_Å": 0.18}, {"state": "the path's start", "is": "a minimum", "energy_eV": 0.0, "lengths_Å": {"Ru65–I67": 4.6, "Ru59–I67": 2.67}}, {"state": "saddle 1", "is": "a saddle", "energy_eV": 0.09, "lengths_Å": {"Ru65–I67": 4.24, "Ru59–I67": 2.68}, "angles_deg": {"Ru59–I67–Ru65": 115}, "imaginary_wavenumber_per_cm": 28, "bonded_neighbours_Å": {"Ru59": "8 Ru at 2.57 to 2.74, I67 2.68", "Ru65": "Ru63 2.49, Ru49 2.49, Ru55 2.57, Ru62 2.62, I66 2.77", "I67": "Ru59 2.68, Ru57 2.71, Ru51 3.06"}, "bader_charges_e": {"Ru59": 0.0, "Ru65": 0.09, "I67": -0.25}, "moments_muB": {"cell": -0.21, "Ru59": 0.3, "Ru65": 1.31, "I67": -0.01}, "work_function_eV": 4.42, "dipole_e_Å": 0.23, "other_bonds_since_the_reactants": "Ru51–I67 formed"}, {"state": "intermediate 1", "is": "a minimum", "energy_eV": 0.07, "lengths_Å": {"Ru65–I67": 4.17, "Ru59–I67": 2.69}, "other_bonds_since_the_reactants": "Ru51–I67 formed"}, {"state": "saddle 2", "is": "a saddle", "energy_eV": 0.16, "lengths_Å": {"Ru65–I67": 4.5, "Ru59–I67": 2.71}, "angles_deg": {"Ru59–I67–Ru65": 107}, "imaginary_wavenumber_per_cm": 46, "bonded_neighbours_Å": {"Ru59": "8 Ru at 2.57 to 2.75, I67 2.71", "Ru65": "Ru63 2.48, Ru49 2.48, Ru55 2.57, Ru62 2.62, I66 2.77", "I67": "Ru51 2.69, Ru59 2.71, Ru57 3.15"}, "bader_charges_e": {"Ru59": -0.03, "Ru65": 0.07, "I67": -0.23}, "moments_muB": {"cell": -0.6, "Ru59": 0.26, "Ru65": 1.24, "I67": 0.0}, "work_function_eV": 4.36, "dipole_e_Å": 0.26, "other_bonds_since_the_reactants": "Ru51–I67 formed"}, {"state": "intermediate 2", "is": "a minimum", "energy_eV": 0.0, "lengths_Å": {"Ru65–I67": 5.33, "Ru59–I67": 2.76}, "bonded_neighbours_Å": {"Ru59": "8 Ru at 2.56 to 2.74, I67 2.76", "Ru65": "Ru63 2.47, Ru49 2.49, Ru55 2.57, Ru62 2.63, I66 2.76", "I67": "Ru59 2.76, Ru58 2.77, Ru53 2.80, Ru51 2.81"}, "bader_charges_e": {"Ru59": -0.04, "Ru65": 0.07, "I67": -0.19}, "moments_muB": {"cell": -0.81, "Ru59": 0.31, "Ru65": 1.25, "I67": 0.0}, "work_function_eV": 4.3, "dipole_e_Å": 0.29, "other_bonds_since_the_reactants": "Ru51–I67, Ru53–I67 and Ru58–I67 formed, and Ru57–I67 parted"}, {"state": "saddle 3", "is": "a saddle", "energy_eV": 0.15, "lengths_Å": {"Ru65–I67": 4.54, "Ru59–I67": 3.24}, "angles_deg": {"Ru59–I67–Ru65": 96}, "imaginary_wavenumber_per_cm": 47, "bonded_neighbours_Å": {"Ru59": "8 Ru at 2.60 to 2.76, I67 3.24", "Ru65": "Ru63 2.47, Ru49 2.48, Ru55 2.58, Ru62 2.63, I66 2.77", "I67": "Ru51 2.69, Ru58 2.71, Ru64 3.17, Ru59 3.24"}, "bader_charges_e": {"Ru59": -0.03, "Ru65": 0.07, "I67": -0.23}, "moments_muB": {"cell": -0.58, "Ru59": 0.6, "Ru65": 1.23, "I67": 0.0}, "work_function_eV": 4.36, "dipole_e_Å": 0.26, "other_bonds_since_the_reactants": "Ru51–I67, Ru58–I67 and Ru64–I67 formed, and Ru57–I67 parted"}, {"state": "intermediate 3", "is": "a minimum", "energy_eV": 0.03, "lengths_Å": {"Ru65–I67": 4.18, "Ru59–I67": 3.86}, "other_bonds_since_the_reactants": "Ru51–I67, Ru58–I67 and Ru64–I67 formed, and Ru57–I67 parted"}, {"state": "saddle 4", "is": "a saddle", "energy_eV": 0.22, "lengths_Å": {"Ru65–I67": 3.23, "Ru59–I67": 3.78}, "angles_deg": {"Ru59–I67–Ru65": 108}, "imaginary_wavenumber_per_cm": 46, "bonded_neighbours_Å": {"Ru59": "8 Ru at 2.59 to 2.78", "Ru65": "Ru49 2.44, Ru63 2.47, Ru62 2.66, Ru55 2.69, I66 2.78, I67 3.23", "I67": "Ru64 2.71, Ru51 2.74, Ru65 3.23"}, "bader_charges_e": {"Ru59": -0.04, "Ru65": 0.1, "I67": -0.25}, "moments_muB": {"cell": 0.21, "Ru59": 0.75, "Ru65": 1.14, "I67": 0.01}, "work_function_eV": 4.4, "dipole_e_Å": 0.24, "other_bonds_since_the_reactants": "Ru51–I67 and Ru64–I67 formed, and Ru57–I67 parted"}, {"state": "the path's end", "is": "a minimum", "energy_eV": 0.19, "lengths_Å": {"Ru65–I67": 2.85, "Ru59–I67": 3.79}, "bonded_neighbours_Å": {"Ru59": "8 Ru at 2.59 to 2.76", "Ru65": "Ru63 2.48, Ru49 2.49, Ru62 2.67, Ru55 2.69, I66 2.77, I67 2.85", "I67": "Ru64 2.80, Ru51 2.82, Ru65 2.85, Ru57 2.89, Ru49 3.22"}, "bader_charges_e": {"Ru59": -0.04, "Ru65": 0.12, "I67": -0.22}, "moments_muB": {"cell": 0.71, "Ru59": 0.72, "Ru65": 1.19, "I67": 0.04}, "work_function_eV": 4.37, "dipole_e_Å": 0.26, "other_bonds_since_the_reactants": "Ru49–I67, Ru51–I67 and Ru64–I67 formed"}, {"state": "the surface after the step", "is": "a minimum", "bonded_neighbours_Å": {"Ru59": "8 Ru at 2.60 to 2.70"}, "bader_charges_e": {"Ru59": -0.05}, "moments_muB": {"cell": 0.0, "Ru59": 0.77}, "work_function_eV": 4.86, "cell's_moment_by_method_muB": {"r²SCAN+rVV10": 0.0, "rev-vdW-DF2": 0.0, "RPBE": 0.0}, "dipole_e_Å": 0.01}, {"state": "the leaving gas", "is": "a molecule of RuI₂", "lengths_Å": {"Ru65–I67": 2.55}, "bonded_neighbours_Å": {"Ru65": "I66 2.55, I67 2.55", "I67": "Ru65 2.55"}, "bader_charges_e": {"Ru65": 0.69, "I67": -0.34}, "moments_muB": {"molecule": 4.0, "Ru65": 3.28, "I66": 0.36, "I67": 0.36}, "homo_lumo_gap_eV": {"r²SCAN+rVV10": 1.21}}]}, "structures": {"about": "Positions in Å of the reacting groups and the atoms that hold them, with the vacuum along +z. The minima and saddles are r²SCAN+rVV10's. The slab is periodic in its plane, so two bonded atoms may be printed a cell apart.", "the path's start": "Ru49 4.06 5.32 12.99; Ru51 6.74 5.30 13.00; Ru55 1.34 5.33 13.01; Ru57 5.38 7.43 13.79; Ru58 8.08 3.19 13.69; Ru59 8.10 7.44 13.73; Ru60 -0.02 3.18 13.73; Ru62 2.71 3.22 13.75; Ru63 2.68 7.46 13.71; Ru64 5.41 3.19 13.71; Ru65 2.81 5.43 15.14; I66 1.37 3.28 16.11; I67 6.80 7.53 16.06", "saddle 1": "Ru49 4.05 5.31 13.00; Ru51 6.74 5.31 13.02; Ru55 1.34 5.33 13.01; Ru57 5.37 7.47 13.76; Ru58 8.09 3.18 13.69; Ru59 8.11 7.49 13.72; Ru60 -0.02 3.17 13.73; Ru62 2.71 3.21 13.75; Ru63 2.68 7.45 13.71; Ru64 5.40 3.17 13.72; Ru65 2.77 5.42 15.14; I66 1.36 3.25 16.12; I67 6.81 6.50 15.84", "saddle 2": "Ru49 4.05 5.31 13.00; Ru51 6.72 5.31 12.98; Ru55 1.34 5.33 13.01; Ru57 5.36 7.46 13.76; Ru58 8.10 3.18 13.72; Ru59 8.11 7.50 13.72; Ru60 0.00 3.16 13.74; Ru62 2.70 3.21 13.75; Ru63 2.69 7.46 13.71; Ru64 5.39 3.16 13.73; Ru65 2.79 5.44 15.14; I66 1.36 3.28 16.13; I67 7.25 5.73 15.59", "saddle 3": "Ru49 4.05 5.31 13.00; Ru51 6.72 5.32 12.98; Ru55 1.35 5.34 13.01; Ru57 5.35 7.46 13.73; Ru58 8.10 3.13 13.72; Ru59 8.11 7.45 13.73; Ru60 0.01 3.16 13.73; Ru62 2.70 3.21 13.76; Ru63 2.70 7.45 13.70; Ru64 5.39 3.16 13.75; Ru65 2.80 5.45 15.14; I66 1.36 3.31 16.14; I67 7.28 4.93 15.58", "saddle 4": "Ru49 4.03 5.31 12.93; Ru51 6.75 5.32 13.01; Ru55 1.34 5.34 13.03; Ru57 5.34 7.43 13.77; Ru58 8.10 3.16 13.72; Ru59 8.12 7.46 13.70; Ru60 0.00 3.17 13.74; Ru62 2.70 3.22 13.74; Ru63 2.69 7.45 13.70; Ru64 5.40 3.13 13.74; Ru65 3.00 5.46 15.14; I66 1.42 3.39 16.12; I67 6.14 4.91 15.66", "the path's end": "Ru49 4.01 5.31 12.92; Ru51 6.76 5.32 13.00; Ru55 1.33 5.34 13.02; Ru57 5.37 7.43 13.78; Ru58 8.11 3.16 13.70; Ru59 8.12 7.47 13.70; Ru60 -0.01 3.18 13.74; Ru62 2.69 3.21 13.74; Ru63 2.68 7.45 13.71; Ru64 5.41 3.17 13.76; Ru65 2.95 5.46 15.16; I66 1.37 3.40 16.12; I67 5.75 5.23 15.63"}, "notes_on_the_results": {"doubts": ["In r²SCAN+rVV10 this slab is slightly lower with weak magnetic moments, which are probably an artefact of the functional.", "The program warned of the electronic state or energy of the lowest adsorbed product (unconfirmed state).", "The program warned of the electronic state or energy of the path's start (unconfirmed state).", "The program warned of the electronic state or energy of saddle 1 (unconfirmed state).", "The program warned of the electronic state or energy of intermediate 1 (unconfirmed state).", "The program warned of the electronic state or energy of saddle 2 (unconfirmed state).", "The program warned of the electronic state or energy of intermediate 2 (unconfirmed state).", "The program warned of the electronic state or energy of intermediate 3 (unconfirmed state).", "The program warned of the electronic state or energy of saddle 4 (unconfirmed state).", "The program warned of the electronic state or energy of the path's end (unconfirmed state)."]}, "run_times": ["search for an adatom's site with the learned potential PET-MAD and D3(BJ), 2 runs (67 atoms): 378 to 556 s each on 16 vCPUs (AMD EPYC).", "r²SCAN+rVV10 relaxation, with the learned potential PET-MAD choosing the steps, 11 runs (64 to 67 atoms): 114 to 4,371 s each on 16 vCPUs (AMD EPYC, AMD EPYC 9755, Intel Xeon, Intel Xeon 6975P-C, Intel Xeon Platinum 8488C).", "r²SCAN+rVV10 single point, with a search for lower electronic states, 20 runs (64 to 67 atoms): 1,840 to 6,644 s each on 16 vCPUs (AMD EPYC, AMD EPYC 9755, Intel Xeon, Intel Xeon 6975P-C).", "r²SCAN+rVV10 relaxations of a molecule in the DFT code, from several shapes and spins (3 atoms): 2,074 s on 8 vCPUs (Intel Xeon).", "search for the step's paths with the learned potential PET-MAD and D3(BJ) (67 atoms): 938 s on 16 vCPUs (Intel Xeon).", "starts for a second search with the learned potential PET-MAD and D3(BJ) (67 atoms): 271 s on 8 vCPUs (AMD EPYC).", "searches for saddles and their ends with a learned potential, and not DFT, 6 runs (67 atoms): 5 to 67 s each on one shared H100.", "single points on a second search's paths with the learned potential PET-MAD and D3(BJ) (67 atoms): 25 s on 4 vCPUs (AMD EPYC).", "r²SCAN+rVV10 search for saddles and their ends in the DFT code, with the learned potential PET-MAD choosing the steps (67 atoms): 25,746 s on 16 vCPUs (AMD EPYC).", "r²SCAN+rVV10 relaxation of a molecule in the DFT code, with the learned potential PET-MAD choosing the steps, 2 runs (3 atoms): 297 to 804 s each on 8 vCPUs (AMD EPYC 9755, Intel Xeon).", "r²SCAN+rVV10 single point of a molecule in the DFT code, with a search for lower electronic states, 2 runs (3 atoms): 51 to 119 s each on 8 vCPUs (AMD EPYC 9755, Intel Xeon).", "rev-vdW-DF2 single point of a molecule in the DFT code, with a search for lower electronic states (3 atoms): 23 s on 8 vCPUs (AMD EPYC 9755).", "RPBE single point of a molecule in the DFT code, with a search for lower electronic states (3 atoms): 22 s on 8 vCPUs (AMD EPYC 9755).", "rev-vdW-DF2 single point, with a search for lower electronic states, 3 runs (67 atoms): 526 to 792 s each on 16 vCPUs (AMD EPYC 9755, Intel Xeon Platinum 8488C).", "RPBE single point, with a search for lower electronic states, 3 runs (67 atoms): 382 to 490 s each on 16 vCPUs (Intel Xeon 6975P-C).", "rev-vdW-DF2 single points on 6 structures in the DFT code, with a search for lower electronic states (67 atoms): 2,737 s on 16 vCPUs (Intel Xeon 6975P-C).", "RPBE single points on 6 structures in the DFT code, with a search for lower electronic states (67 atoms): 2,837 s on 16 vCPUs (Intel Xeon 6975P-C).", "r²SCAN+rVV10 force constants by finite differences in the DFT code, 8 runs (64 to 67 atoms): 4,148 to 6,840 s each on 16 vCPUs (AMD EPYC 9755, Intel Xeon 6975P-C, Intel Xeon Platinum 8375C, Intel Xeon Platinum 8488C).", "r²SCAN+rVV10 force constants by finite differences in the DFT code (3 atoms): 156 s on 8 vCPUs (AMD EPYC 9755).", "relaxations with a learned potential, and not DFT (67 atoms): 1 s on one shared H100."]}